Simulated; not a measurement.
{"formula": "ZrFeCoGa", "space_group": "F-43m", "property": "lattice thermal conductivity", "of": {"temperature_K": 600}, "method": {"name": "the phonons' Boltzmann equation with three-phonon, four-phonon and isotope scattering but none by electrons or spins, and wave-like tunnelling between branches, on forces from r²SCAN", "program": "The DFT code, phono3py 4.13 and FourPhonon 1.3, with our own scripts for the force constants", "known_error": "Our test against measurement left out runs that failed such a check."}, "notes": ["The crystal is taken as perfectly ordered, and any mixing of its elements on one kind of site, as in a solid solution, would usually lower the conductivity, and greatly if their masses differ widely.", "The supercells' electrons are smeared by 0.2 eV, which weakens any anomaly that comes from the Fermi surface.", "Wavevectors q are in the reciprocal axes of the conventional cell.", "The remaining notes are on the crystal's structure and ground state.", "r²SCAN puts the magnetic metals Cr, Fe and Co too low in energy beside many of their compounds, so one that has been made can seem unstable, most of all where that element is among its competing phases.", "r²SCAN can give a metal moments that are too large, or that the real one lacks, and can choose the wrong order."], "caution": "Some of these results are doubtful; see the notes after them.", "structure": {"cell": {"a": 6.098}, "sites": [["Zr", "4a", 0, 0, 0], ["Fe", "4c", 0.25, 0.25, 0.25], ["Co", "4d", 0.75, 0.75, 0.75], ["Ga", "4b", 0.5, 0.5, 0.5]], "relaxed_in": "r²SCAN", "starting_structure": "a calculated one from the Open Quantum Materials Database"}, "values": {"conductivity_W_per_m_K": null}, "ground_state": {"method": "r²SCAN", "program": "dft", "energy_above_hull_meV_per_atom": 220, "magnetic_order": "antiferromagnetic"}, "notes_on_the_results": {"notes": ["The conductivity isn't settled, since the fitted force constants miss the cubic forces by 44.6%, where the limit is 25%. That is a failure of the fit, which in a magnet or a metal can come of the electrons changing their state as the atoms move.", "The solution itself came to 3.35 W/(m K), as a mean over directions. That and the figures below may be far off, and count as no values. The force constants were fitted to the forces in 32 randomly displaced supercells, without the long-range forces of Born charges, which need a gap.", "The forces are those of the antiferromagnetic state that was calculated, at 0 K. Its spins then have less symmetry than the crystal, so the fit averages the force constants over their domains, and misses the harmonic forces by 8.4%. Heat that the spins carry is left out, and so is their scattering of phonons. That scattering would lower the lattice's part, above all where the spins are disordered. In r²SCAN the crystal has no gap, or one of under 0.1 eV. Heat that electrons carry, which is most of a good metal's, is left out, and so is their scattering of phonons. In our test, InAs, InSb and black phosphorus, whose calculated gaps are under 0.1 eV, came within 13% of their measured conductivities. Cu, TiC and θ-TaN came within 15% of the lattice's part in published calculations that have that scattering, but W was 4 times as high. Al was about 2 to 3.5 times as high as published even without it. TiN, HfN, TaC and NbC, which were checked for their high values, were 4 to 9 times as high as published lattice parts.", "The heat capacity is 2.88 MJ/(m³ K). In displacements as large as classical thermal motion's, the cubic forces are 21% of the harmonic ones. The strongest bonds set that figure, which says little of a loosely held atom. Over all the modes, most of which carry little heat, the phonons' widths are on average 1.8% of their frequencies. Four-phonon collisions make 21% of the scattering of those that carry the heat.", "Half of the heat is carried by phonons below 107 cm⁻¹, and nine tenths below 187, in a spectrum that reaches 251. Half is carried by free paths of over 5.2 nm, in modes that hold 4.9% of the heat capacity. Half is carried by phonons that are faster than 2.5 km/s, and half by those that live longer than 2.3 ps. These medians follow whichever modes still carry the heat, so more scattering can raise them.", "By frequency, in steps of 20 cm⁻¹ from zero, the shares of the heat are 3, 10, 7, 10, 15, 15, 9, 11, 8 and 8%, with 4% above 200. By branch, counted from the lowest at each wavevector, the first 6 carry 23, 21, 26, 4, 9 and 4%, and the other 6 together 12%.", "These are the 8 modes with the largest shares of the heat on this mesh of 3,375 wavevectors, each with its number of equivalent wavevectors, its frequency, speed and lifetime, and their joint share: branch 3 at q = (1/15, 1/15, 1/15), ×8, 34 cm⁻¹, 5.3 km/s, 10 ps, 2.8%; branch 3 at q = (1/5, 1/15, 1/15), ×24, 61 cm⁻¹, 5.0 km/s, 3.9 ps, 2.1%; branch 3 at q = (2/15, 0, 0), ×6, 35 cm⁻¹, 4.8 km/s, 10 ps, 1.7%; branch 3 at q = (1/3, 1/5, 1/15), ×48, 107 cm⁻¹, 4.5 km/s, 1.9 ps, 1.5%; branch 2 at q = (1/15, 1/15, 1/15), ×8, 19 cm⁻¹, 3.0 km/s, 16 ps, 1.4%; branch 1 at q = (1/15, 1/15, 1/15), ×8, 19 cm⁻¹, 3.0 km/s, 16 ps, 1.4%; branch 3 at q = (2/15, 2/15, 0), ×12, 53 cm⁻¹, 5.1 km/s, 4.2 ps, 1.3%; branch 3 at q = (7/15, 1/5, 1/15), ×48, 132 cm⁻¹, 3.7 km/s, 2.2 ps, 1.2%. The modes nearest Γ also stand for the longer waves that the mesh misses, so their shares, and those of the lowest frequencies, depend on the mesh. The four-phonon rates are sampled at random, so the lifetime and share of a mode that is scattered mostly that way can be far off.", "It would be 38% higher without four-phonon scattering, 1% higher with one isotope of each element, and 4% lower by relaxation times, which treat every collision as resisting the flow. Tunnelling between modes gives 6% of it, or 0.19 W/(m K), which is left out of the shares of the heat above. Our own correction for the longest sound waves, which phono3py's mesh samples poorly, gives 5% of the conductivity. In grains of 100 nm, whose walls scatter every phonon, it is 3.06 W/(m K), or 91% as much. That includes 0.19 W/(m K) of tunnelling, which was calculated again with the walls' scattering added to the modes' widths. Of the heat in those grains, tunnelling aside, half is carried below 110 cm⁻¹ and nine tenths below 189, and the lowest three branches carry 69%. Tunnelling isn't calculated again for the mean values without four-phonon scattering and with one isotope of each element, but is held at 0.19 W/(m K).", "By the fitted force constants, the lowest optical mode at Γ is 186 cm⁻¹, with 64% of its kinetic energy on Ga and 29% on Co; and the lowest mode of the waves that double the cell, at L, is 110 cm⁻¹, moving the atoms mostly across the wavevector, with 43% of its kinetic energy on Zr, 31% on Co and 26% on Fe. A mode can be low because its atoms are heavy, so these shares needn't show which atom is held most loosely.", "Its harmonic spectrum, by frozen waves, isn't settled, since shifts of the atoms by about 0.003 Å changed the energy or the moments by more than harmonic forces allow. So its stability isn't known, and the same may have spoilt the numbers here.", "The remaining notes are on the crystal's structure and ground state.", "In its magnetic order, a distortion strains the crystal by up to 2.2%, which is averaged out in the structure that is given."]}, "run_times": {"this_property": ["Drawing of randomly displaced supercells: 1 s on 4 vCPUs (AMD EPYC).", "r²SCAN single point, 36 runs (spin-polarised): from 3.6 min (48 atoms, 36 k-points) to 41 min (80 atoms, 24 k-points) on 16 vCPUs, summing to 7.2 h.", "phono3py and FourPhonon, phonon Boltzmann transport with three-phonon scattering and randomly sampled four-phonon processes, after a fit of force constants to given forces (4 atoms, 3,375 three-phonon q-points): 66 s on 16 vCPUs (AMD EPYC).", "Together these used 116 vCPU-hours."]}}